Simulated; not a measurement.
{"formula": "Ti4Cr3Mn5", "space_group": "Amm2", "property": "surface energy and work function", "of": {"face": "(0 0 1)", "terminations": ["Mn, with 2 Ti at 0.12 Å beneath it as cut", "Cr, with 2 Ti at 0.15 Å beneath it as cut"]}, "method": {"name": "r²SCAN on a slab", "program": "dft", "known_error": "In our r²SCAN tests on four faces of Fe and Ni, work functions were 0.25 to 1.0 eV too low, and Fe's mean surface energy matched measurement; other magnets' are untested."}, "notes": ["The slab was started in the crystal's magnetic order, and no other was tried at the face.", "The surface stress is rough: in our test on one face of a metal, it went from 0.8 to 1.9 N/m with the mesh and the thickness.", "The moments are sizes, for each element's outermost atoms, however deep those lie. Each is within a sphere whose radius is about 0.4 of its atom's shortest bond, so a change in that bond at the face changes the value by that alone.", "The cut breaks 25.6 Ti–Mn (2.85 to 2.88 Å), 15.4 Ti–Cr (2.81 to 2.95 Å), 10.2 Ti–Ti (3.12 Å), 5.1 Cr–Mn (2.37 Å) and 5.1 Mn–Mn (2.37 Å) bonds per nm², for the two new faces together.", "The slab's two sides differ, so its energy and stress are their means, and any pair of numbers is in the order of the terminations.", "The slab is bare and stoichiometric. A learned potential (PET-OMat) chose its cut and starting positions, from which r²SCAN relaxed it, with its middle held. A reconstruction may have been missed, and no other thickness was tried.", "The remaining notes are on the crystal's structure and ground state.", "r²SCAN puts the magnetic metals Cr, Fe and Co too low in energy beside many of their compounds, so one that has been made can seem unstable, most of all where that element is among its competing phases.", "r²SCAN can give a metal moments that are too large, or that the real one lacks, and can choose the wrong order."], "values": {"mean_surface_energy_J_per_m2": 2.07, "work_function_eV": [4.13, 4.01], "mean_tensile_surface_stress_averaged_over_directions_N_per_m": -1.5, "outer_atoms_move_out_from_slab_middle_A": [{"Mn": 0.17}, {"Cr": 0.18}], "moment_within_spheres_of_topmost_atoms_μB": [{"Mn": 3.83, "Ti": 1.01, "Cr": 2.39}, {"Mn": 3.37, "Ti": 0.95, "Cr": 3.37}], "their_moment_within_spheres_in_the_crystal_μB": [{"Mn": 2.59, "Ti": 0.42, "Cr": 2.03}, {"Mn": 2.57, "Ti": 0.41, "Cr": 1.87}]}, "structure": {"cell": {"a": 7.775, "b": 5.026, "c": 8.526}, "sites": [["Ti", "4c", 0.1826, 0, 0], ["Ti", "4c", 0.314, 0, 0.32], ["Cr", "2a", 0, 0, 0.4829], ["Cr", "4c", 0.2502, 0, 0.6606], ["Mn", "2b", 0.5, 0, 0.8339], ["Mn", "4d", 0, 0.2463, 0.2464], ["Mn", "4e", 0.5, 0.2462, 0.0717]], "relaxed_in": "r²SCAN", "starting_structure": "a guess, made by putting other elements into another crystal's structure, and relaxing or resizing it with learned potentials", "slab": {"atoms": 48, "thickness_A": 17.1, "surface_cell": {"a": 5.03, "b": 7.78, "gamma": 90.0}}}, "ground_state": {"method": "r²SCAN", "program": "dft", "energy_above_hull_meV_per_atom": 37, "magnetic_order": "antiferromagnetic"}, "notes_on_the_results": {"notes": ["The remaining notes are on the crystal's structure and ground state.", "Against the structure on which the magnetic orders were first compared, the lowest one's relaxation shifts atoms by up to 0.10 Å."]}, "run_times": {"this_property": ["The learned potential PET-OMat, first guess at the structure, which DFT may not use (24 atoms): 12 s on 4 vCPUs (AMD EPYC).", "The learned potential PET-OMat, screening and relaxations of candidate slabs, 3 runs (at most 96 atoms): from 2.0 min (1 face) to 6.7 min (9 faces) on 16 vCPUs, summing to 12 min.", "r²SCAN relaxation in a fixed cell, 4 runs (spin-polarised, cell with vacuum): from 3.9 min (48 atoms, 40 k-points, 6 steps) to 11 min (48 atoms, 40 k-points, 7 steps) on 16 vCPUs (Intel Xeon), summing to 32 min.", "r²SCAN single point, 7 runs (spin-polarised): from 1.7 min (24 atoms, 693 k-points) to 9.5 min (72 atoms, 42 k-points, cell with vacuum) on 16 vCPUs (Intel Xeon), summing to 34 min.", "Together these used 21 vCPU-hours.", "These runs were for 4 cuts of its faces together."]}}